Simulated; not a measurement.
{"formula": "CaPd2Zn2", "space_group": "I4/mmm", "property": "orbital make-up of the electronic states", "method": {"name": "r²SCAN, with Löwdin's projections of the states", "program": "our DFT code", "known_error": "In our tests on 61 crystals, our DFT code and VASP agreed within 0.05 eV on a centre and 1 point on a share nine times in ten, but another choice of orbitals often changes a share by 10 to 60% of itself, and typically moves a centre by 0.1 eV, or by 0.3 for an early metal's d and 0.7 for a metal's p."}, "notes": ["Our DFT code projects the states on free atoms' orbitals, made orthogonal by Löwdin's method, and our own script averages over energy, so counts and shares are approximate.", "A shell's centre is the mean energy of the middle 80% of its filled states, over all its element's atoms, and its marks are the means around their 10% and 90% points. Its count includes its share of the bonds, so a formally empty shell has one too.", "In our tests against measurement (in arXiv:1505.05245 and arXiv:2007.11150), r²SCAN put the d states of Zn and Cd 1.6 to 3.2 eV too high.", "Energies are from the Fermi level, and states are counted down to −12 eV, or −17 for Zn 3d. A shell may have gaps between its marks, so its centre is a mean and needn't be a level. Weight in a distant band can pull a mark far out, and the centre too.", "Densities of states are of both spins, and are converged to about 5%, except beside narrow peaks and in dips. Those at the Fermi level are averaged over about 0.1 eV, so beside a steep edge they take in its tail.", "The empty d shell of Ca is projected on for the shares, and not for the counts.", "The d shell of Ca is wide enough to take in part of the neighbours' states, so its weight at the Fermi level can be too high."], "caution": "Some of these results are doubtful; see the notes after them.", "structure": {"cell": {"a": 4.146, "c": 21.527}, "sites": [["Ca", "4e", 0, 0, 0.13], ["Pd", "4d", 0, 0.5, 0.25], ["Pd", "4e", 0, 0, 0.4322], ["Zn", "4c", 0, 0.5, 0], ["Zn", "4e", 0, 0, 0.3167]], "relaxed_in": "r²SCAN", "starting_structure": "a calculated one from the Alexandria database"}, "values": {"filled_shells": {"Pd 4d": {"electrons_per_atom": 9.6, "centre_eV": -3.1, "lower_mark_eV": -4.7, "upper_mark_eV": -2.0}, "Zn 3d": {"electrons_per_atom": 10.0, "centre_eV": -7.31, "lower_mark_eV": -7.6, "upper_mark_eV": -6.9}}, "states_at_the_fermi_level_per_eV_per_atom": 0.33, "mean_states_per_eV_per_atom_in_ranges_from_the_fermi_level": {"−1.5 to 0 eV": 0.33, "−0.3 to 0 eV": 0.31, "0 to 0.3 eV": 0.32, "0 to 1.5 eV": 0.43}, "shares_at_the_fermi_level_percent": {"Ca 3d": 17, "Pd 4d": 13, "Zn 3d": 1, "the rest": 69}, "states_at_the_fermi_level_per_eV_per_atom_of_its_element": {"Ca 3d": 0.28, "Pd 4d": 0.11, "Zn 3d": 0.007}}, "ground_state": {"method": "r²SCAN", "program": "our DFT code", "energy_above_hull_meV_per_atom": 34, "magnetic_order": "none"}, "notes_on_the_results": {"notes": ["Within 1.5 eV of the Fermi level the density of states, per eV and atom and averaged over about 0.1 eV, is highest (0.54) at +1.00 eV. Within 1.5 eV of the Fermi level it is lowest (0.29) at −0.40 eV.", "The rest of the states lies in shells that aren't named, such as most elements' outer s, or in no orbital, as between the atoms. At the Fermi level it is so large that the named shells are a poor description. Most metals' empty p shells aren't projected on, so their neighbours' counts and shares take in part of that weight."]}, "run_times": {"this_property": ["Our DFT code, r²SCAN single point with density of states, 2 runs (10 atoms, 9×9×9 k-mesh, 16×16×16 k-mesh for the density of states): 27 to 29 s each on 16 vCPUs (AMD EPYC).", "Of these, the runs added for the analysis of the shells (methods run: r²SCAN) used 7.2 vCPU-minutes.", "Of these, the runs added for the analysis of the Fermi level (methods run: r²SCAN) used 7.7 vCPU-minutes.", "A calculation may also rest on runs that weren't added for it."]}}